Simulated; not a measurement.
{"formula": "Ti3O3N2", "space_group": "Cmcm", "property": "point defect", "of": {"defect": "Nb on Ti's site", "site": ["Ti", "8f", 0, 0.1433, 0.5528]}, "method": {"name": "r²SCAN supercell at one k-point, searched from several starting structures in PBEsol, relaxed in VASP, given its energies by single points in our DFT code, corrected for its size, and set against HSE06's band edges", "program": "VASP 6.6.1 for the supercells' structures, with our DFT code for their energies, our DFT code for the band edges and the permittivity, and pydefect 0.10.1 for the correction", "known_error": "Twenty donors' levels were 0.15 eV from measured ones on average, but the seven deeper than 0.1 eV were 0.4 off and the worst 1.4; formation energies were 0.5 eV off for Schottky and Frenkel pairs, nearly all in halides, and a like calculation of neutral oxygen vacancies was 0.8 eV off. All those tests but the oxygen vacancies' had VASP's energies for the supercells, and not our DFT code's. The cells weren't relaxed again in our DFT code, which would usually change the energies only slightly."}, "notes": ["Charges from +1 to −1 were calculated, in a supercell of 80 atoms whose images lie 9.7 Å apart. There, at one mean-value k-point, away from Γ, VASP relaxed nine defect structures with PBEsol, and then, with r²SCAN, the best at each charge that the defect held. A relaxation stops, often at its first step in the second functional, once it is predicted to gain under 4 meV more in the first or 8 meV in the second, and that gain is counted. One that runs out of steps may have up to 50 meV left. The size correction (after Kumagai and Oba) uses a static permittivity of 22 to 58 by axis. Of two sites it is on the one that is lowest at a charge of +1, by 0.17 eV in PBEsol. Its other charges were started only there, and on another site its levels may differ.", "Only the nearest neighbours are listed, so longer bonds may be left out. In such a compound of Ti, HSE06's gap may be too wide as well as too narrow, and the levels' depths err with it. The edges' error also passes into the formation energies of charged states, and of those with a shallow or localised carrier.", "The remaining notes are on the crystal's structure and ground state.", "The gap in r²SCAN is typically 20 to 30% too narrow, by our tests."], "caution": "Some of these results are doubtful; see the notes after them.", "structure": {"cell": {"a": 3.814, "b": 9.749, "c": 9.833}, "sites": [["Ti", "4c", 0, 0.1992, 0.25], ["Ti", "8f", 0, 0.1433, 0.5528], ["O", "4c", 0, 0.7511, 0.25], ["O", "8f", 0, 0.0449, 0.118], ["N", "8f", 0, 0.3071, 0.0772]], "relaxed_in": "r²SCAN", "starting_structure": "a calculated one from the Materials Project"}, "values": {"host_band_gap_eV": 2.73, "stable_charges": [1, 0], "further_charges_may_be_stable": true, "transition_levels": [{"charges": "+1/0", "above_valence_band_eV": null, "below_conduction_band_eV": null}], "formation_energy_with_fermi_level_at_valence_band_top_eV": {"+1": -1.86, "0": null}, "formation_energy_with_fermi_level_in_mid_gap_eV": -0.49, "growth_for_these_energies": {"chemical_potentials_from_elements_at_0_K_eV": {"Nb": -2.96, "Ti": -3.98}, "in_equilibrium_with": ["the phases into which the crystal would decompose, in its place", "solid Ti₈N₉ from our own calculations", "solid TiO₂ from the Materials Project", "solid NbON from the Materials Project"]}}, "ground_state": {"method": "r²SCAN", "program": "our DFT code", "energy_above_hull_meV_per_atom": 14, "magnetic_order": "none"}, "notes_on_the_results": {"notes": ["Aligned by the mean electrostatic potential, HSE06's valence-band top lies 0.39 eV below r²SCAN's, and its conduction-band bottom 0.50 eV above r²SCAN's, whose gap is 1.85 eV with the supercell's settings. Unless it is said below, a deep level stays put while those edges move, so its depth changes by that edge's shift.", "The formation energies and levels are from single points in our DFT code with r²SCAN, at the same k-point, on the structures that VASP relaxed: the perfect cell's and the defect's at charges of +1 and −1. The elements' energies are our DFT code's too, as the chemical potentials are. The structures, the spins, the orbitals that decide which states count, the trapped electron's binding and the band masses are VASP's. So are r²SCAN's own gap and band edges above.", "The level (+1/0) isn't settled: at a charge of 0, the search for a trapped electron found only one that has at most a quarter of its orbital on any one atom, and whose depth this method can't give. It isn't known whether the defect can turn negative.", "At a charge of +1, it has 3 O at 1.98 to 2.19 Å and 3 N at 2.00 to 2.07 Å, where Ti had 3 O at 1.93 to 2.20 Å and 3 N at 1.98 to 2.05 Å.", "By these energies the crystal can't form from N₂ and O₂ at 1000 K and 1 bar (−1.03 eV for N and −1.10 eV for O), so, of the growths that its competing phases allow, the one that needs the least of those gases is taken, whether or not it is the best. These energies put the crystal 13 meV per atom above its competing phases of other formulas, which is within the functional's error, so it is taken as level with them, which narrows the chemical potentials' range or fixes them.", "Where Nb has a partly filled d or f shell, its levels are less sure, since r²SCAN misplaces such a shell. At a charge of −1 the extra electrons spread widely from each of the search's usual starting structures that settled in PBEsol, whose conduction band lies too low. So four distorted starting structures were relaxed again at a k-point where that band lies 0.14 eV higher. None gave a settled structure with those electrons localised in the gap. A DX centre isn't ruled out.", "These further numbers aren't settled. At a charge of 0 the search for a trapped electron found one that is bound by 0.03 eV, but only 18% of it lies on its leading atom. The distortion that traps the electron costs 0.47 eV, so that its light would peak at 2.24 eV.", "These numbers aren't settled, and are only for information. With the Fermi level at the valence-band top, the formation energy came out at 0.86 eV or less at a charge of 0. A bound isn't a run's energy, but that of the next charge with a weakly bound carrier added.", "With the Fermi level at the valence-band top, the formation energy is 4.05 eV at a charge of −1. By these runs that charge is never stable, and in a larger cell the defect may not keep it.", "With the Fermi level less than 1.86 eV above the valence-band top its energy is below zero, so it would form until it had pushed the Fermi level back.", "Another form of this crystal is 4 meV per atom lower, so this one may be unstable to a distortion that this supercell can't hold."]}, "run_times": {"this_property": ["Our DFT code, r²SCAN single point, 4 runs: from 15 s (16 atoms, 48 k-points) to 58 s (80 atoms, 1 k-point, charged cell) on 4 vCPUs (Intel Xeon), summing to 2.8 min.", "Our DFT code, HSE06 single point with band energies (16 atoms, 81 k-points, bands at 3 k-points): 98 s on 16 vCPUs (AMD EPYC).", "Our DFT code, r²SCAN single point with band energies (16 atoms, 108 k-points, bands at 4 k-points): 11 s on 4 vCPUs (AMD EPYC).", "Our DFT code, r²SCAN DFPT Γ-point phonons, permittivity and Born charges with their ground state (16 atoms, 80 k-points, further k-points of its own for the field's response): 36 s on 16 vCPUs (AMD EPYC).", "pydefect, finite-size charge corrections, 15 runs: 2 to 4 s each on 4 vCPUs, summing to 39 s.", "Its runs, timed or not, include those on the perfect crystal, and any on an element, but not those behind its hull of competing phases."]}}